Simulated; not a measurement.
{"formula": "Na3Cd2AuO6", "space_group": "C2/m", "property": "Bader charges", "method": {"name": "r²SCAN, with Bader's analysis of the density", "program": "our DFT code", "known_error": "In our tests on over 100 crystals, our DFT code's and VASP's mean charges of an element differed by 0.01 e in the median, and by about 0.3 e at most, in perchlorates, where our DFT code's match a calculation with all the electrons."}, "notes": ["A Bader charge is not an oxidation state: in a salt it's usually smaller, and in an alloy it also counts how the atoms share the space.", "Our own script averages the atoms' charges, and gives any maximum of the density on a bond between two like atoms of a non-metal or metalloid to those atoms.", "The values leave out spin–orbit coupling.", "The remaining notes are on the crystal's structure and ground state.", "The gap of an oxide of Zn, Cd, In or tetravalent Sn in r²SCAN is often half the real one."], "structure": {"cell": {"a": 5.71, "b": 9.835, "c": 5.688, "beta": 110.12}, "sites": [["Na", "2a", 0, 0, 0], ["Na", "4g", 0, 0.3359, 0], ["Cd", "4h", 0, 0.1669, 0.5], ["Au", "2d", 0, 0.5, 0.5], ["O", "4i", 0.276, 0, 0.7098], ["O", "8j", 0.2191, 0.3523, 0.7182]], "relaxed_in": "r²SCAN", "starting_structure": "a calculated one from the Alexandria database"}, "values": {"mean_charges_e": {"Na": 0.87, "Cd": 1.24, "Au": 1.62, "O": -1.12}, "mean_basin_volumes_Å3": {"Na": 8.1, "Cd": 14.7, "Au": 12.3, "O": 14.0}}, "ground_state": {"method": "r²SCAN", "program": "our DFT code", "energy_above_hull_meV_per_atom": 0, "magnetic_order": "none"}, "run_times": {"this_property": ["Our DFT code, r²SCAN single point with Bader charges (12 atoms, 256 k-points): 27 s on 4 vCPUs (Intel Xeon)."]}}